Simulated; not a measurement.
{"material": "amorphous SiO₂/largely crystalline HfO₂ with an oxide layer of 75% B and 25% Lu", "family": "dipole layers between amorphous silica and largely crystalline hafnia", "design": {"dopant": "Lu", "codopant": "B", "share": 75}, "added_cations_1e14_per_cm2": {"B": 5.44, "Lu": 1.81}, "method": "Learned potentials made this structure. NEP89 quenched the two films, and PET-MAD relaxed them, and then, with every mass set to 25 u, melted the middle of the stack at 5000 K, held it at 3200 K for 4.5 ps, cooled it to 1400 K in 9 ps and then to 100 K, and relaxed it. r²SCAN at 500 eV (PAW, Γ point, dipole correction) then relaxed it for up to 12 steps, towards 0.12 eV/Å. Atoms tagged 0 stayed where the potentials put them, and those tagged 2 moved as one body. The undoped stacks' and crystalline oxides' values were calculated beforehand in the DFT code, with the same PAW files. A threshold shift is the vacuum step of a blank, which is the same stack with a layer of HfO₂, less this stack's.", "check_against_measurements": "This method missed its check: for six elements, differences between mean shifts were 0.32 V off, where 0.25 was allowed and predicting no change gives 0.44. That supports a large change's direction, and not its size. The other quantities are unchecked. No measured shift was compared for B. No measured shift was compared for Lu.", "limits": "There is no silicon channel, gate metal or fixed charge, and the layer was put at the interface by hand. The potentials have no explicit long-range electrostatics. PET-MAD's energies favour large dipoles more than r²SCAN's do, so it probably exaggerates differences between layers. The slab's free faces can set its gap. The melt's height is fixed by an assumed volume for each oxide, which the added thickness mostly repeats.", "note": "This is one small glass. Its step scatters from glass to glass by 0.6 to 1.2 V, depending on the layer, so only the mean of many is a prediction. A state's shares are as the DFT code divides it among the atoms, and another division would give other shares.", "zero_of_the_shifts": "The blank only adds HfO₂ to HfO₂, which should shift nothing, yet its vacuum step lies 0.26 ± 0.05 V from that of the stack with no layer, for an unknown cause. So the zero of these shifts is unsure by about that much, and those from the blank were mostly more negative than the measured ones. This layer's mean shift is negative from the blank and positive from the stack with no layer, so the calculation doesn't show which way it moves a threshold.", "threshold_shift_of_all_cells_V": {"mean": -0.133, "standard_error": 0.079, "cells": 128, "mean_from_the_stack_with_no_layer": 0.132}, "r2SCAN": {"vacuum_step_hafnia_less_silica_eV": -2.268, "slab_gap_eV": 4.144, "highest_filled_state_shares": {"Si": 0.01, "O": 0.94, "Hf": 0.02, "Lu": 0.01, "B": 0.02}, "lowest_empty_state_shares": {"Si": 0.0, "O": 0.39, "Hf": 0.6, "Lu": 0.0, "B": 0.0}, "threshold_shift_V": 0.336, "largest_force_left_eV_per_angstrom": 0.242, "dopants": {"B": {"effective_coordination_number": 2.96, "oxygen_bond_angstrom": 1.369, "share_of_its_oxygens_on_Si": 0.31, "share_of_its_oxygens_on_Hf": 0.56}, "Lu": {"effective_coordination_number": 5.92, "oxygen_bond_angstrom": 2.234, "share_of_its_oxygens_on_Si": 0.0, "share_of_its_oxygens_on_Hf": 1.0}}, "Si_O_Si_bridges": 44, "oxygens_on_one_Si": 8, "O_O_bonds": 0}, "structure_from_the_learned_potentials": {"cell_angstrom": [10.5, 10.5, 29.0], "elements": "Si O O O O Si Si O O O Si O Si O O Si Si O Si Si O O O O O O O Si O O Si O O O O O O O Si O Si Si O O Si O Si O O O O Si O O O O Si O O O Si O O Si O O Si O O Si Si Si O Hf Hf O O O O O O O O Hf O Hf O O O O O Hf O Hf O Hf O O O O O Hf Hf O O Hf Hf O O O O O Hf Hf O O O O Hf Hf O O O O Hf Hf O O O O Hf Hf O O Hf Hf O Hf Hf O O O Hf O Lu B O B O Lu B O O O B O O O O B O O O B", "tags": "00000101101101110010101010110010110000110110010101101101111000011010010022122212111111222121212112212111221211122211112212211211122222211221221111111111111111111111", "positions_angstrom": [[2.89, 8.423, 5.907], [7.888, 6.806, 6.255], [8.286, 2.009, 7.234], [9.665, 8.575, 5.759], [4.387, 8.602, 5.332], [10.083, 1.751, 14.287], [6.776, 9.222, 8.789], [4.072, 3.451, 9.887], [0.097, 5.109, 12.757], [8.072, 8.752, 7.925], [9.181, 10.488, 12.154], [0.252, 6.13, 10.361], [1.938, 3.24, 6.974], [7.073, 0.135, 9.549], [7.958, 5.011, 13.29], [9.236, 5.633, 10.051], [1.843, 8.073, 8.448], [3.144, 2.26, 6.495], [6.915, 6.108, 13.905], [1.388, 6.0, 6.449], [6.069, 2.233, 10.67], [4.971, 0.527, 5.742], [4.025, 9.57, 11.076], [1.742, 9.541, 5.55], [8.996, 4.244, 10.915], [8.966, 5.626, 8.444], [8.306, 6.698, 10.774], [9.207, 4.281, 12.569], [0.643, 9.047, 7.907], [0.4, 2.81, 6.67], [0.737, 1.067, 10.054], [2.182, 4.626, 6.211], [6.507, 8.273, 10.102], [9.487, 2.865, 13.272], [7.006, 9.18, 5.497], [5.868, 2.868, 6.186], [1.496, 6.551, 7.98], [10.315, 5.756, 6.151], [2.451, 9.414, 10.794], [6.687, 7.254, 12.73], [8.16, 8.385, 6.33], [6.789, 0.845, 10.987], [8.126, 1.15, 11.783], [10.125, 0.452, 6.279], [8.85, 5.644, 6.82], [1.476, 2.365, 10.708], [0.329, 9.528, 6.369], [2.229, 8.036, 9.978], [4.987, 1.571, 8.246], [10.361, 0.242, 11.096], [1.509, 9.866, 16.001], [9.874, 1.693, 7.251], [1.996, 0.08, 9.776], [1.882, 6.862, 12.543], [2.157, 7.042, 5.472], [3.104, 8.385, 13.856], [7.432, 7.866, 11.413], [2.27, 4.75, 11.102], [8.445, 9.058, 11.915], [5.635, 9.435, 7.662], [4.702, 1.822, 6.653], [6.578, 3.609, 8.548], [3.113, 8.473, 7.524], [1.125, 5.745, 11.68], [9.726, 0.275, 13.647], [1.97, 3.516, 8.559], [2.465, 3.519, 10.087], [10.328, 1.296, 8.736], [8.047, 4.34, 6.356], [5.406, 2.748, 9.316], [7.188, 3.207, 7.078], [5.518, 9.542, 6.048], [3.515, 2.13, 21.841], [0.014, 0.659, 23.234], [5.248, 7.613, 17.981], [7.01, 2.129, 21.845], [5.26, 4.617, 23.61], [5.266, 7.058, 23.661], [1.73, 3.439, 20.06], [5.266, 9.866, 23.607], [3.382, 1.048, 18.019], [5.284, 8.674, 19.913], [1.725, 8.799, 19.998], [10.354, 4.859, 19.519], [8.631, 0.645, 18.832], [10.484, 10.1, 19.559], [0.012, 4.657, 21.653], [0.009, 7.381, 21.848], [0.02, 9.908, 21.649], [3.996, 0.393, 15.341], [1.767, 9.864, 23.604], [3.548, 10.149, 19.495], [3.512, 4.658, 21.655], [3.305, 4.796, 19.577], [0.012, 2.132, 21.847], [7.142, 4.472, 19.457], [5.499, 5.37, 14.228], [3.513, 7.378, 21.851], [8.76, 4.617, 23.609], [8.88, 8.878, 20.09], [7.017, 7.377, 21.842], [9.006, 2.243, 17.564], [8.164, 6.562, 17.168], [8.616, 5.867, 19.264], [1.767, 1.805, 23.657], [3.515, 0.659, 23.232], [3.169, 1.712, 14.223], [8.759, 7.061, 23.668], [8.796, 3.419, 20.02], [1.692, 0.788, 19.863], [7.16, 3.047, 17.923], [3.519, 9.903, 21.65], [7.013, 5.911, 23.238], [8.761, 3.247, 22.136], [5.217, 3.699, 19.87], [0.186, 9.056, 17.81], [2.252, 7.109, 16.176], [9.24, 1.84, 15.694], [7.012, 0.661, 23.236], [8.762, 8.497, 22.133], [3.289, 3.587, 17.975], [1.76, 4.613, 23.609], [8.767, 9.87, 23.601], [1.545, 5.901, 19.673], [1.801, 2.203, 18.434], [1.762, 8.494, 22.133], [5.555, 0.628, 19.26], [1.017, 5.084, 15.774], [1.672, 9.196, 12.188], [5.26, 1.81, 23.663], [5.262, 3.249, 22.136], [5.266, 8.495, 22.134], [1.756, 7.056, 23.663], [7.013, 9.907, 21.652], [0.008, 5.909, 23.239], [3.385, 8.993, 15.677], [3.469, 8.904, 17.941], [1.764, 3.247, 22.133], [3.51, 5.909, 23.24], [10.43, 6.29, 17.571], [8.761, 1.81, 23.663], [7.014, 4.655, 21.654], [7.142, 9.79, 19.469], [7.227, 8.376, 17.99], [1.75, 7.469, 18.245], [2.173, 5.875, 15.607], [4.278, 3.326, 14.571], [10.403, 5.337, 16.523], [0.4, 0.848, 17.594], [5.091, 2.32, 18.076], [2.206, 8.131, 12.903], [5.062, 8.036, 16.133], [0.092, 3.395, 18.082], [3.209, 5.389, 14.882], [4.497, 0.033, 11.92], [3.672, 0.946, 12.495], [5.855, 0.057, 12.051], [1.194, 1.916, 14.466], [9.139, 4.833, 16.399], [4.346, 4.702, 14.558], [3.809, 6.378, 18.592], [7.537, 6.724, 15.296], [6.453, 5.805, 17.952], [0.702, 10.078, 17.0]]}, "structure_after_r2SCAN": {"cell_angstrom": [10.5, 10.5, 29.0], "elements": "Si O O O O Si Si O O O Si O Si O O Si Si O Si Si O O O O O O O Si O O Si O O O O O O O Si O Si Si O O Si O Si O O O O Si O O O O Si O O O Si O O Si O O Si O O Si Si Si O Hf Hf O O O O O O O O Hf O Hf O O O O O Hf O Hf O Hf O O O O O Hf Hf O O Hf Hf O O O O O Hf Hf O O O O Hf Hf O O O O Hf Hf O O O O Hf Hf O O Hf Hf O Hf Hf O O O Hf O Lu B O B O Lu B O O O B O O O O B O O O B", "tags": "00000101101101110010101010110010110000110110010101101101111000011010010022122212111111222121212112212111221211122211112212211211122222211221221111111111111111111111", "positions_angstrom": [[2.89, 8.423, 5.907], [7.888, 6.806, 6.255], [8.286, 2.009, 7.234], [9.665, 8.575, 5.759], [4.387, 8.602, 5.332], [10.257, 1.645, 14.177], [6.776, 9.222, 8.789], [4.081, 3.4, 9.93], [0.211, 5.128, 12.723], [8.072, 8.752, 7.925], [9.282, 10.4, 12.045], [0.26, 6.275, 10.367], [1.938, 3.24, 6.974], [7.111, 0.132, 9.526], [8.084, 4.891, 13.116], [9.299, 5.634, 10.024], [1.843, 8.073, 8.448], [3.144, 2.26, 6.495], [7.061, 5.966, 13.783], [1.388, 6.0, 6.449], [6.12, 2.213, 10.669], [4.971, 0.527, 5.742], [4.17, 9.733, 10.902], [1.742, 9.541, 5.55], [9.222, 4.193, 10.824], [8.966, 5.626, 8.444], [8.266, 6.588, 10.747], [9.393, 4.209, 12.479], [0.643, 9.047, 7.907], [0.4, 2.81, 6.67], [0.781, 1.074, 10.009], [2.182, 4.626, 6.211], [6.522, 8.261, 10.097], [9.734, 2.797, 13.168], [7.006, 9.18, 5.497], [5.868, 2.868, 6.186], [1.496, 6.551, 7.98], [10.315, 5.756, 6.151], [2.59, 9.527, 10.678], [6.737, 7.166, 12.696], [8.16, 8.385, 6.33], [6.886, 0.842, 10.962], [8.26, 1.11, 11.714], [10.125, 0.452, 6.279], [8.85, 5.644, 6.82], [1.463, 2.383, 10.726], [0.329, 9.528, 6.369], [2.303, 8.111, 9.958], [4.987, 1.571, 8.246], [10.448, 0.098, 10.964], [1.812, 9.676, 15.686], [9.874, 1.693, 7.251], [2.101, 0.186, 9.674], [1.924, 6.955, 12.5], [2.157, 7.042, 5.472], [3.469, 8.392, 13.565], [7.459, 7.804, 11.374], [2.287, 4.817, 11.012], [8.505, 8.983, 11.857], [5.635, 9.435, 7.662], [4.702, 1.822, 6.653], [6.578, 3.609, 8.548], [3.113, 8.473, 7.524], [1.181, 5.827, 11.633], [9.924, 0.186, 13.499], [1.97, 3.516, 8.559], [2.471, 3.519, 10.08], [10.328, 1.296, 8.736], [8.047, 4.34, 6.356], [5.423, 2.733, 9.323], [7.188, 3.207, 7.078], [5.518, 9.542, 6.048], [3.686, 1.721, 21.5], [0.186, 0.251, 22.893], [5.454, 7.217, 17.677], [7.182, 1.721, 21.505], [5.431, 4.208, 23.27], [5.437, 6.65, 23.321], [1.925, 3.03, 19.729], [5.438, 9.458, 23.266], [3.467, 0.614, 17.784], [5.451, 8.275, 19.605], [1.926, 8.373, 19.662], [10.55, 4.494, 19.199], [8.832, 0.227, 18.609], [10.657, 9.647, 19.213], [0.183, 4.249, 21.313], [0.18, 6.972, 21.508], [0.191, 9.5, 21.309], [4.364, 0.332, 15.384], [1.939, 9.455, 23.264], [3.72, 9.741, 19.187], [3.683, 4.25, 21.315], [3.534, 4.32, 19.199], [0.184, 1.724, 21.507], [7.244, 4.018, 19.077], [5.723, 5.11, 14.159], [3.684, 6.97, 21.51], [8.932, 4.208, 23.269], [9.072, 8.433, 19.75], [7.188, 6.968, 21.502], [9.135, 1.872, 17.429], [8.411, 6.258, 16.958], [8.787, 5.426, 18.967], [1.938, 1.397, 23.317], [3.687, 0.251, 22.892], [3.344, 1.587, 14.278], [8.93, 6.653, 23.328], [8.949, 2.971, 19.628], [1.793, 0.382, 19.576], [7.25, 2.609, 17.572], [3.69, 9.495, 21.31], [7.184, 5.502, 22.897], [8.932, 2.838, 21.795], [5.377, 3.339, 19.585], [0.482, 8.665, 17.416], [2.497, 6.898, 15.783], [9.347, 1.649, 15.53], [7.183, 0.253, 22.896], [8.934, 8.088, 21.793], [3.445, 3.11, 17.586], [1.932, 4.205, 23.269], [8.938, 9.461, 23.261], [1.779, 5.471, 19.356], [1.918, 1.798, 18.141], [1.934, 8.086, 21.793], [5.766, 0.166, 18.625], [1.259, 4.868, 15.471], [1.892, 9.307, 12.119], [5.432, 1.402, 23.323], [5.433, 2.84, 21.795], [5.437, 8.086, 21.794], [1.928, 6.647, 23.323], [7.185, 9.498, 21.312], [0.179, 5.501, 22.898], [3.672, 8.768, 15.451], [3.673, 8.502, 17.636], [1.935, 2.839, 21.793], [3.681, 5.5, 22.9], [10.654, 5.938, 17.334], [8.932, 1.401, 23.322], [7.185, 4.246, 21.314], [7.304, 9.417, 19.155], [7.409, 8.018, 17.702], [2.008, 7.035, 17.93], [2.384, 5.66, 15.224], [4.555, 3.097, 14.826], [10.618, 5.089, 16.192], [0.524, 0.468, 17.283], [5.162, 1.728, 17.164], [2.414, 8.192, 12.753], [5.299, 7.748, 15.845], [0.252, 3.048, 17.76], [3.371, 5.104, 14.465], [4.64, 0.064, 11.872], [3.825, 0.947, 12.529], [5.987, 0.048, 12.062], [1.366, 1.799, 14.457], [9.363, 4.649, 15.976], [4.58, 4.465, 14.486], [4.016, 5.921, 18.193], [7.716, 6.566, 15.143], [6.66, 5.446, 17.652], [0.935, 9.749, 16.665]]}, "run_times": ["melt and quench of 2 cells with the learned potential PET-MAD, 64 runs (164 atoms): 1,990 to 3,538 s each on 4 vCPUs (AMD EPYC, Intel Xeon).", "r²SCAN relaxation, 128 runs (164 atoms): 103 to 1,039 s each on 16 vCPUs (AMD EPYC, Intel Xeon).", "HSE06 single point, 4 runs (164 atoms): 439 to 869 s each on 16 vCPUs (AMD EPYC, Intel Xeon)."]}